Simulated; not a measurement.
{"formula": "Na2S2", "space_group": "P6_3/mmc", "property": "an error bar on a formation energy", "method": {"name": "BEEF-vdW's ensemble, starting from the crystal as relaxed in r²SCAN", "program": "VASP 6.6.1", "settings": {"compare": "elements"}, "run_in": "BEEF-vdW", "as_run": ["Energies in BEEF-vdW, by VASP. Each spread is one standard deviation over its ensemble of functionals, with the structures and densities held.", "The crystal was relaxed again in BEEF-vdW, and its volume grew by 3.4%."], "by_quantity": ["formation energy: BEEF-vdW, with its ensemble's spread"], "in_general": "The crystal, its elements and competing phases are relaxed in BEEF-vdW, a trained functional with an ensemble of variants (Wellendorff et al., 2012). Of our 124 nonmagnetic compounds, 65% had a measured enthalpy within one spread. BEEF-vdW's formation enthalpies were 0.18 eV per atom too shallow for insulators, 0.12 for carbides, nitrides and borides, and about right for intermetallics. The spread misses errors that all variants share, as in NiO. VASP gives the energies, their parts, forces and stresses, and ASE makes the ensemble's members from the parts. Our own scripts step the structures to their minima, take differences between phases, and work out the members' spread and shares.", "caveats": ["This is β-Na₂S₂, one of its two hexagonal forms."]}, "notes": ["Energies in BEEF-vdW, by VASP. Each spread is one standard deviation over its ensemble of functionals, with the structures and densities held.", "It wasn't set against any competing phase."], "values": {"formation_energy_in_BEEF-vdW_in_eV_per_atom": -0.898, "spread_of_the_formation_energy_over_BEEF-vdW's_ensemble_in_eV_per_atom": 0.146}, "structure": {"cell": {"a": 4.457, "c": 10.214}, "sites": [["Na", "2a", 0, 0, 0], ["Na", "2c", "1/3", "2/3", 0.25], ["S", "4f", "1/3", "2/3", 0.6443]], "relaxed_in": "r²SCAN", "starting_structure": "a calculated one from the Materials Project"}, "notes_on_the_results": {"notes": ["The crystal was relaxed again in BEEF-vdW, and its volume grew by 3.4%.", "Formation energy: −0.898 eV per atom, with a spread of 0.146, from bcc Na (space group Im-3m) and orthorhombic S₈ (space group Fddd)."], "on_the_method": {"uncertainty_of_the_calculation": {"formation energy": "0.15 eV per atom"}}}, "run_times": {"this_calculation": ["VASP, BEEF-vdW single point, 2 runs (8 atoms): 14 s (32 k-points, light settings) and 31 s (147 k-points) on 16 vCPUs (Intel Xeon).", "The learned potential PET-OMat, finite-difference Hessian to precondition DFT's relaxation (8 atoms): 9 s on 4 vCPUs (Intel Xeon).", "VASP, BEEF-vdW relaxation (8 atoms, 32 k-points, 3 steps): 46 s on 16 vCPUs (Intel Xeon).", "VASP, BEEF-vdW single point with its error ensemble, 2 runs: 9 s (1 atom, 15×15×15 k-mesh) and 26 s (8 atoms, 147 k-points) on 16 vCPUs (Intel Xeon).", "VASP, BEEF-vdW single point with its error ensemble (32 atoms, 32 k-points): 2.8 min on 32 vCPUs (AMD EPYC).", "Together these used 2.0 vCPU-hours."]}}